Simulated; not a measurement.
{"material": "P2₁/m MoTe₂(001) on Fm-3m ThGe(100)", "family": "joints between two conductors", "design": {"substrate": "ThGe", "film": "MoTe2 P2_1/m", "fit": 1}, "method": "One abrupt interface between two stoichiometric slabs in vacuum, at 0 K, with the film strained to the substrate. Indices are on the axes of each space group's standard setting. Each crystal was relaxed beforehand in r²SCAN+rVV10 in VASP. The learned potential PET-MAD ranked its faces and endings, and with D3 chose the arrangement, and but for magnetic metals and some other magnets set the film's thinning and inner displacements and each slab's far face, which DFT holds as they are. r²SCAN+rVV10 in our DFT code (PAW, 480 eV, dipole correction) relaxed up to 6 Å on each side of the interface, and the same atoms of each slab alone, for up to three pairs of endings. The values are those of the pair with the highest work of separation less the cost of its two cuts, which is the potential's less what the bare slabs gain in DFT.", "check_against_measurements": {"summary": "The works were compared with published values for 30 pairs. The 6 pairs of solid elements, whose values rest on estimated surface energies, were 0.27 J/m² off (root mean square), but the 24 of a metal on a carbide, nitride or boride, mostly measured as liquid drops and then raised by 28% (the median by which the solid metals' calculated surface energies exceed their liquids' measured surface tensions), were 1.3 J/m² too high on average, and their differences hardly beat predicting none (1.15 against 1.26 J/m²). The work functions of 41 faces, nearly all of elements, were 0.31 eV off, and 0.11 eV too low on average. Works between other compounds, and the distance, are unchecked. About a fifth of the library was added after this comparison: most of its magnets, ordered alloys and semimetals, every crystal of over 24 atoms, and those with Pr, Nd or a noble gas.", "properties": {"work of separation": {"bar": "missed, with an error in a change of 1.18 J/m², against a bar of 0.45 and 1.44 for predicting no change", "least_change_taken_as_resolved": "1.45 J/m²"}, "contact potential": {"bar": "missed, with an error in a change of 0.41 eV, against a bar of 0.30 and 0.82 for predicting no change", "least_change_taken_as_resolved": "0.45 eV"}}}, "warnings": ["Nothing tests how far the two crystals would react in time, or whether this interface could be grown. Other faces, endings or oxygen contents can give very different values."], "caution": "Some of these results are doubtful; see the notes after them.", "substrate": {"formula": "ThGe", "space_group": "Fm-3m", "lattice_lengths_A": [6.074, 6.074, 6.074], "face": "(100)", "cells_in_the_ending": 1, "outer_planes_before_relaxing": "ThGe, ThGe at 3.0 Å", "on_the_relaxed_bare_face": "each element's outermost atom lies at a depth of 0.0 Å for Ge and 0.1 Å for Th", "bare_work_function_eV": 3.88}, "film": {"formula": "MoTe2", "space_group": "P2_1/m", "lattice_lengths_A": [6.331, 3.497, 14.167], "face": "(001)", "cells_in_the_ending": 1, "outer_planes_before_relaxing": "Te, Te at 0.6 Å, Mo₂ at 2.1 Å", "on_the_relaxed_bare_face": "each element's outermost atom lies at a depth of 0.0 Å for Te and 1.9 Å for Mo", "note": "The lattice lengths are the unstrained crystal's, and the bare levels the strained film's.", "bare_work_function_eV": 4.82}, "fit": "5 cells of MoTe₂(001) on 6 of ThGe(100), with [1-20] along [01-3], in 110.7 Å² and 108 atoms; the film is strained by +2.1% and −2.1% in the plane and +0.1% along its normal", "values": {"work_of_separation_J_per_m2": 0.77, "shortest_distance_across_A": 3.13, "contact_potential_eV": 0.94}, "standard_errors": {}, "definitions": {"work_of_separation_J_per_m2": "The energy to part the interface into two relaxed slabs, with the film still strained.", "shortest_distance_across_A": "The shortest distance between an atom of the substrate and one of the film.", "contact_potential_eV": "The film's work function less the substrate's, on the bare faces that join."}, "search": ["the learned potential PET-MAD, with D3's dispersion, relaxed 32 placings of 2 pairs of endings, and has a work of separation of 0.94 J/m² for this one", "ThGe ends, before relaxing and in one cell of its face, in ThGe, ThGe at 3.0 Å", "MoTe₂ ends, before relaxing and in one cell of its face, in Te, Te at 0.6 Å, Mo₂ at 2.1 Å"], "other_endings": ["in the same DFT with MoTe₂ ending in another arrangement of the same planes, which ranks 0.00 J/m² behind: contact potential +0.94 eV and work of separation 0.77 J/m², with a bare work function of 4.82 eV for MoTe₂ and Te–Th nearest across (its joined cell's furthest atom, of Mo, moved 0.28 Å)", "another pair of endings ties with the first, in this ranking or in the potential's alone, so its values could have come first"], "bonding": "shortest distance across 3.13 Å (Te–Th, the film's atom first); contacts within 1.17 times their covalent radii and 0.7 Å of both atoms' shortest: Te–Th 12.6 per nm² at 3.13–3.74 Å", "structure": {"cell_A": [[4.295, 8.59, 0.0], [-8.59, 8.59, 0.0], [0.0, 0.0, 35.84]], "symbols": "Th Ge Th Ge Th Ge Th Ge Th Ge Th Ge Th Ge Th Ge Th Ge Th Ge Th Ge Th Ge Th Ge Th Ge Th Ge Th Ge Th Ge Th Ge Th Ge Th Ge Th Ge Th Ge Th Ge Th Ge Te Te Mo Mo Te Te Te Te Mo Mo Te Te Te Te Mo Mo Te Te Te Te Mo Mo Te Te Te Te Mo Mo Te Te Te Te Mo Mo Te Te Te Te Mo Mo Te Te Te Te Mo Mo Te Te Te Te Mo Mo Te Te Te Te Mo Mo Te Te", "substrate_atoms": 48, "positions_from_the_learned_potential_A": [[-2.14, 6.44, 6.67], [-4.29, 4.29, 6.5], [-4.29, 4.3, 9.62], [-2.15, 6.45, 9.6], [-2.14, 6.43, 12.58], [-0.0, 12.88, 12.66], [-0.05, 12.9, 15.64], [-2.08, 6.38, 15.59], [-2.14, 10.74, 6.67], [-4.29, 8.59, 6.5], [-4.29, 8.59, 9.62], [-2.15, 10.74, 9.6], [-2.15, 10.74, 12.58], [-4.29, 8.59, 12.63], [-4.25, 8.51, 15.56], [-2.16, 10.74, 15.61], [-6.44, 6.44, 6.67], [-4.29, 12.88, 6.5], [-4.29, 12.89, 9.62], [-6.44, 6.45, 9.6], [-2.15, 15.04, 12.58], [-4.29, 12.89, 12.69], [-4.25, 12.87, 15.72], [-2.2, 15.05, 15.61], [-6.44, 10.74, 6.67], [-8.58, 8.59, 6.5], [-8.59, 8.59, 9.62], [-6.44, 10.74, 9.6], [-6.44, 10.73, 12.58], [-0.0, 0.01, 12.75], [4.26, 8.6, 15.88], [-6.47, 10.71, 15.55], [2.15, 6.44, 6.67], [0.01, 4.29, 6.5], [0.0, 4.3, 9.62], [2.15, 6.45, 9.6], [2.15, 6.45, 12.58], [0.01, 4.29, 12.74], [0.02, 4.26, 15.82], [2.15, 6.41, 15.53], [-2.14, 2.15, 6.67], [0.01, 8.59, 6.5], [0.0, 8.59, 9.62], [-2.15, 2.15, 9.6], [-2.15, 2.15, 12.59], [-0.0, 8.59, 12.67], [-0.07, 8.63, 15.67], [-2.13, 2.14, 15.58], [-2.69, 10.56, 29.34], [-4.38, 4.55, 28.78], [-3.74, 12.13, 27.39], [-1.14, 11.05, 27.19], [-4.79, 10.04, 25.84], [-2.2, 12.62, 25.24], [-4.58, 11.92, 22.28], [-1.16, 11.07, 21.72], [-3.49, 10.23, 20.4], [-4.57, 4.73, 20.22], [-2.63, 12.47, 18.87], [0.76, 11.52, 18.42], [-1.83, 7.12, 29.34], [0.77, 9.71, 28.78], [-2.88, 8.69, 27.39], [-0.28, 7.62, 27.19], [-3.94, 6.6, 25.84], [-1.34, 9.18, 25.24], [-3.8, 8.45, 22.38], [-0.38, 7.59, 21.88], [-2.73, 6.96, 20.41], [0.68, 9.52, 20.25], [-1.66, 8.92, 18.77], [1.8, 8.09, 18.2], [-0.97, 3.69, 29.34], [1.63, 6.27, 28.78], [-2.02, 5.25, 27.39], [0.58, 4.18, 27.19], [-3.08, 3.16, 25.84], [-0.48, 5.75, 25.24], [-2.94, 5.02, 22.3], [0.54, 4.13, 21.71], [-1.88, 3.38, 20.42], [1.48, 6.37, 20.24], [-0.85, 5.54, 18.92], [-6.16, 13.19, 18.36], [-0.11, 0.25, 29.34], [-6.1, 11.43, 28.78], [-1.16, 1.82, 27.39], [-7.15, 9.33, 27.19], [2.08, 8.32, 25.84], [0.38, 2.31, 25.24], [2.19, 10.17, 22.39], [-7.24, 9.29, 21.84], [3.27, 8.65, 20.42], [-6.15, 11.22, 20.26], [0.05, 2.1, 18.81], [-5.08, 9.87, 18.28], [-3.54, 14.0, 29.34], [-5.24, 7.99, 28.78], [-4.6, 15.56, 27.39], [-2.0, 14.49, 27.19], [-5.65, 13.47, 25.84], [-7.35, 7.47, 25.24], [3.02, 6.78, 22.39], [-2.14, 14.52, 21.8], [-4.54, 13.91, 20.4], [-5.37, 7.97, 20.23], [-3.41, 15.9, 18.85], [-4.24, 6.49, 18.21]], "relaxed_positions_A": [[-2.14, 6.44, 6.67], [-4.29, 4.29, 6.5], [-4.29, 4.3, 9.62], [-2.15, 6.45, 9.6], [-2.13, 6.42, 12.61], [-0.01, 12.9, 12.63], [-0.06, 12.91, 15.65], [-2.12, 6.41, 15.56], [-2.14, 10.74, 6.67], [-4.29, 8.59, 6.5], [-4.29, 8.59, 9.62], [-2.15, 10.74, 9.6], [-2.15, 10.75, 12.61], [-4.29, 8.58, 12.59], [-4.27, 8.55, 15.56], [-2.17, 10.74, 15.58], [-6.44, 6.44, 6.67], [-4.29, 12.88, 6.5], [-4.29, 12.89, 9.62], [-6.44, 6.45, 9.6], [-2.17, 15.05, 12.62], [-4.3, 12.89, 12.65], [-4.27, 12.87, 15.71], [-2.21, 15.06, 15.58], [-6.44, 10.74, 6.67], [-8.58, 8.59, 6.5], [-8.59, 8.59, 9.62], [-6.44, 10.74, 9.6], [-6.44, 10.73, 12.61], [-0.02, 0.01, 12.68], [4.27, 8.63, 15.85], [-6.46, 10.75, 15.53], [2.15, 6.44, 6.67], [0.01, 4.29, 6.5], [0.0, 4.3, 9.62], [2.15, 6.45, 9.6], [2.14, 6.45, 12.63], [0.01, 4.29, 12.68], [0.0, 4.27, 15.8], [2.15, 6.44, 15.56], [-2.14, 2.15, 6.67], [0.01, 8.59, 6.5], [0.0, 8.59, 9.62], [-2.15, 2.15, 9.6], [-2.16, 2.16, 12.63], [-0.0, 8.59, 12.63], [-0.08, 8.62, 15.66], [-2.16, 2.16, 15.57], [-2.49, 10.62, 29.49], [-4.18, 4.61, 28.92], [-3.54, 12.19, 27.54], [-0.94, 11.11, 27.34], [-4.59, 10.1, 25.99], [-2.0, 12.68, 25.39], [-4.59, 11.89, 22.32], [-1.17, 11.05, 21.72], [-3.53, 10.26, 20.4], [-4.56, 4.7, 20.22], [-2.62, 12.47, 18.85], [0.82, 11.55, 18.36], [-1.63, 7.18, 29.49], [0.97, 9.77, 28.92], [-2.68, 8.75, 27.54], [-0.08, 7.68, 27.34], [-3.74, 6.66, 25.99], [-1.14, 9.25, 25.39], [-3.76, 8.45, 22.37], [-0.38, 7.61, 21.84], [-2.73, 6.89, 20.4], [0.7, 9.6, 20.22], [-1.66, 8.96, 18.8], [1.77, 8.1, 18.2], [-0.77, 3.75, 29.49], [1.83, 6.33, 28.92], [-1.82, 5.32, 27.54], [0.78, 4.24, 27.34], [-2.88, 3.22, 25.99], [-0.28, 5.81, 25.39], [-2.94, 5.02, 22.34], [0.55, 4.16, 21.72], [-1.87, 3.44, 20.42], [1.5, 6.4, 20.23], [-0.83, 5.58, 18.88], [-6.15, 13.21, 18.39], [0.09, 0.31, 29.49], [-5.9, 11.49, 28.92], [-0.96, 1.88, 27.54], [-6.95, 9.4, 27.34], [2.28, 8.38, 25.99], [0.58, 2.37, 25.39], [2.22, 10.18, 22.36], [-7.25, 9.27, 21.85], [3.27, 8.62, 20.42], [-6.17, 11.21, 20.27], [0.05, 2.1, 18.85], [-5.11, 9.84, 18.29], [-3.34, 14.06, 29.49], [-5.04, 8.05, 28.92], [-4.4, 15.62, 27.54], [-1.8, 14.55, 27.34], [-5.45, 13.53, 25.99], [-7.15, 7.53, 25.39], [3.04, 6.78, 22.4], [-2.13, 14.49, 21.81], [-4.53, 13.87, 20.42], [-5.36, 7.98, 20.24], [-3.41, 15.9, 18.86], [-4.27, 6.49, 18.24]], "largest_force_eV_per_A": 0.074}, "notes_on_the_results": {"warnings": ["MoTe₂ has few states at its Fermi level, which its faces, strain or doping can therefore move, and it's calculated without spin–orbit coupling."]}, "run_times": ["structure search with the learned potential PET-MAD and D3 (108 atoms): 176 s on 16 vCPUs (AMD EPYC).", "r²SCAN+rVV10 relaxation of a slab in our DFT code, 5 runs (48 to 108 atoms): 97 to 683 s each on 16 vCPUs (Intel Xeon).", "r²SCAN+rVV10 single point of a slab in our DFT code, 2 runs (108 atoms): 281 to 318 s each on 60 vCPUs (AMD EPYC).", "r²SCAN+rVV10 single point of a slab in our DFT code, 3 runs (48 to 60 atoms): 205 to 410 s each on 16 vCPUs (Intel Xeon)."]}